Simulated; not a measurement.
{"formula": "ZrCr2", "space_group": "I4_1/amd", "property": "relaxed structure and ground state", "method": {"name": "r²SCAN", "program": "dft", "in_general": "The crystal is relaxed with density functional theory in a plane-wave PAW code, using r²SCAN, a meta-GGA functional, with spin. DFT starts from a learned potential's guess (PET-MAD or PET-OMat) where that lies near the starting structure, and from the starting structure too where the guess goes far. A few collinear magnetic orders are tried wherever a moment survives, and the relaxation keeps the starting symmetry unless such an order lowers it. All this is at 0 K, for perfectly ordered crystals, without zero-point energy, spin–orbit coupling, a Hubbard U or long-range dispersion forces.", "caveats": ["In our tests r²SCAN made most magnetic metals' net moments too large, a few by over half. A weak moment can be several times too large, and even a large one may not be real.", "r²SCAN puts the magnetic metals Cr, Fe and Co too low in energy beside many of their compounds, so one that has been made can seem unstable, most of all where that element is among its competing phases. In our tests, the formation energies of CoSb, Co₂P, Zr₂Co, HfCo₂, FeGe, FeSi and Cr₃Si lay about 0.1 to 0.2 eV per atom above measured ones, but those of Pt's alloys with Cr or Fe (CrPt₃, FePt, FePt₃ and Fe₃Pt) lay about as far below."]}, "notes": ["r²SCAN puts the magnetic metals Cr, Fe and Co too low in energy beside many of their compounds, so one that has been made can seem unstable, most of all where that element is among its competing phases. In our tests, the formation energies of CoSb, Co₂P, Zr₂Co, HfCo₂, FeGe, FeSi and Cr₃Si lay about 0.1 to 0.2 eV per atom above measured ones, but those of Pt's alloys with Cr or Fe (CrPt₃, FePt, FePt₃ and Fe₃Pt) lay about as far below.", "In our tests r²SCAN made most magnetic metals' net moments too large, a few by over half. A weak moment can be several times too large, and even a large one may not be real."], "values": {"volume_Å3_per_atom": 16.7, "density_g_per_cm3": 6.47, "formation_energy_eV_per_atom": 0.119, "cohesive_energy_eV_per_atom": 4.1, "band_gap_eV": 0.0, "magnetic_order": "antiferromagnetic", "net_spin_moment_μB_per_formula_unit": 0.0, "largest_atomic_spin_moment_μB": 2.65}, "structure": {"origin_choice": 2, "cell": {"a": 5.372, "c": 6.942}, "sites": [["Zr", "4a", 0, 0.75, 0.125], ["Cr", "8d", 0, 0, 0.5]], "relaxed_in": "r²SCAN", "starting_structure": "a measured one from the Crystallography Open Database", "before_relaxation": {"space_group": "Fd-3m", "origin_choice": 2, "cell": {"a": 7.215}, "sites": [["Zr", "8a", 0.125, 0.125, 0.125], ["Cr", "16d", 0.5, 0.5, 0.5]]}}, "measured": ["Measured at an unlisted temperature, in space group Fd-3m: a = 7.215 Å (Doklady Akademii Nauk SSSR 161, 1378, 1965; COD 1524738). The relaxed volume is 6.7% larger. The relaxed crystal is less symmetric than the measured one: its cell's shape differs by strains of up to 6.0%."], "notes_on_the_results": {"notes": ["Relaxed ZrCr₂: space group I4_1/amd, 6 atoms in the primitive cell, 16.70 Å³ per atom, 6.47 g/cm³", "The crystal began in space group Fd-3m with 6 atoms in the primitive cell, and lost some of that symmetry.", "Neighbours: Zr has 12 Cr (4 at 2.93 and 8 at 3.13 Å) and 4 Zr at 3.20 Å. Cr has 6 Cr (4 at 2.57 and 2 at 2.69 Å) and 6 Zr (2 at 2.93 and 4 at 3.13 Å) [icosahedron].", "Formation energy: 0.119 eV per atom, from ω-Zr (space group P6/mmm, lower in r²SCAN than its usual form) and antiferromagnetic bcc Cr (space group Im-3m).", "Magnetism: antiferromagnetic, with no net moment. Spins are opposed in all of the Cr–Cr pairs at 2.57 Å and in none at 2.69 Å. The spins form alternating (001) layers, 1.7 Å apart. In the usual cubic axes of the undistorted crystal, they are (100) layers. The moments within atomic spheres, whose radii are about 0.4 of each atom's shortest bond and so grow with it, are Cr ±2.65 μB.", "This is the lowest state found from 18 collinear starts. On one structure from earlier in the search, far from the final one, rougher runs with fewer k-points give the states these energies in meV per Cr, by the share of pairs that are opposed: 2/3 of Cr–Cr at 2.60 Å and 1/3 at 4.51 Å, −430; this order (2/3 of Cr–Cr at 2.60 Å and 2/3 at 4.51 Å), −415; all of Cr–Zr at 3.05 Å and 1/4 of Zr–Zr at 3.19 Å (0.2 μB on Zr and 1.7 μB on only 1/4 of the Cr), −243; Cr opposed to Zr (none of Cr–Cr at 2.60 Å, all of Cr–Zr at 3.05 Å, none of Zr–Zr at 3.19 Å and none of Cr–Cr at 4.51 Å) (0.7 μB on Zr and 1.9 μB on Cr), 0. With each relaxed and with the full k-points, this state lies 90 meV per Cr below the state without moments. The order that is lowest in the list ends 0.8 meV per Cr above this one. The list leaves out further states, from −234 up.", "Band gap (r²SCAN): none, so it is a metal. The density of states at the Fermi level, averaged over about 0.1 eV, is 0.76 per eV per atom."]}, "run_times": {"this_calculation": ["r²SCAN single point, 19 runs: from 5 s (6 atoms, 432 k-points, light settings) to 96 s (12 atoms, 256 k-points, spin-polarised, light settings) on 4 vCPUs (Intel Xeon), summing to 7.8 min.", "r²SCAN single point, 3 runs (spin-polarised): from 13 s (6 atoms, 10×10×10 k-mesh) to 21 s (12 atoms, 490 k-points) on 16 vCPUs, summing to 53 s.", "r²SCAN relaxation, 2 runs (6 atoms, 5 steps): 7 s (432 k-points) and 15 s (7×7×7 k-mesh) on 4 vCPUs (Intel Xeon).", "r²SCAN relaxation, 4 runs (spin-polarised): from 9 s (6 atoms, 7×7×7 k-mesh, 7 steps) to 84 s (12 atoms, 216 k-points, 9 steps) on 16 vCPUs, summing to 2.0 min.", "r²SCAN single point, 8 runs (spin-polarised, light settings): from 11 s (6 atoms, 7×7×7 k-mesh) to 7.4 min (12 atoms, 256 k-points) on 4 vCPUs (Intel Xeon), summing to 12 min.", "r²SCAN single point with band energies (6 atoms, 10×10×10 k-mesh, bands at 371 k-points, spin-polarised): 13 s on 16 vCPUs (AMD EPYC).", "Together these used 2.2 vCPU-hours."]}}